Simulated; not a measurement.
{"series": "Ions by the loss of X from Zn(NEt2)X, in the gas", "what_changes": "the ligand X", "about": "These values are gathered from the members' own records, and the series may have further members that aren't given here. A pair of members is compared in the methods that have both. The methods disagree on it if two put it in opposite orders, each by more than any stated margin, and it's otherwise too close to tell if one is within that margin. Signs are counted likewise. A percentage is null where the mean size is within the margin. Agreement between methods doesn't show that they're right.", "quantities": [{"quantity": "the threshold at 0 K of dissociative attachment, with the electron on what is lost, in eV", "methods_and_checks": ["A threshold is the least energy that an electron has to bring for the parts at rest, with no barrier or resonance calculated, and a negative one means that the step gives out energy. Single points in PySCF, in a triple-zeta basis with diffuse functions (quadruple zeta for CCSD(T)), on ωB97X-D3(BJ) structures, with a shared spin–orbit shift and, unless the value is vertical, zero-point energy. A member may never have been made. Each ion has the lowest form that any start reached. Other isomers weren't searched for, and may lie lower. Thresholds of attachment aren't checked against measurements."], "members": [{"member": "e⁻ + ZnH(NEt2) → Zn(NEt2) + H⁻ (X = H)", "ωB97M-V": 2.79, "PBE0-D3(BJ)": 2.8, "r²SCAN-D4": 2.76, "B2GP-PLYP-D3(BJ)": 2.92, "CCSD(T)": 2.81}, {"member": "e⁻ + ZnMe(NEt2) → Zn(NEt2) + CH3⁻ (X = Me)", "ωB97M-V": 3.26, "PBE0-D3(BJ)": 3.26, "r²SCAN-D4": 3.19, "B2GP-PLYP-D3(BJ)": 3.26}, {"member": "e⁻ + ZnEt(NEt2) → Zn(NEt2) + C2H5⁻ (X = Et)", "ωB97M-V": 3.28, "PBE0-D3(BJ)": 3.29, "r²SCAN-D4": 3.22, "B2GP-PLYP-D3(BJ)": 3.3}, {"member": "e⁻ + ZnCl(NEt2) → Zn(NEt2) + Cl⁻ (X = Cl)", "ωB97M-V": 1.11, "PBE0-D3(BJ)": 1.09, "r²SCAN-D4": 1.05, "B2GP-PLYP-D3(BJ)": 1.1}, {"member": "e⁻ + Zn(NEt2)2 → Zn(NEt2) + NEt2⁻ (X = NEt2, diethylamido)", "ωB97M-V": 2.49, "PBE0-D3(BJ)": 2.42, "r²SCAN-D4": 2.33, "B2GP-PLYP-D3(BJ)": 2.5}], "agreement": {"margin": 0.05, "all methods": {"on_each_member's_sign": {"agree": 5, "disagree": 0}, "on_each_pair's_order": {"agree": 9, "disagree": 0, "too_close_to_tell": 1}}, "PBE0-D3(BJ) against ωB97M-V": {"on_each_member's_sign": {"agree": 5, "disagree": 0}, "on_each_pair's_order": {"agree": 9, "disagree": 0, "too_close_to_tell": 1}, "mean_difference": -0.014, "mean_absolute_difference_as_percent_of_the_mean_size": 0.9, "mean_absolute_difference_in_changes_between_members_as_percent_of_their_mean_size": 3.7}, "r²SCAN-D4 against ωB97M-V": {"on_each_member's_sign": {"agree": 5, "disagree": 0}, "on_each_pair's_order": {"agree": 9, "disagree": 0, "too_close_to_tell": 1}, "mean_difference": -0.076, "mean_absolute_difference_as_percent_of_the_mean_size": 2.9, "mean_absolute_difference_in_changes_between_members_as_percent_of_their_mean_size": 5.3}, "B2GP-PLYP-D3(BJ) against ωB97M-V": {"on_each_member's_sign": {"agree": 5, "disagree": 0}, "on_each_pair's_order": {"agree": 9, "disagree": 0, "too_close_to_tell": 1}, "mean_difference": 0.03, "mean_absolute_difference_as_percent_of_the_mean_size": 1.3, "mean_absolute_difference_in_changes_between_members_as_percent_of_their_mean_size": 5.9}}}, {"quantity": "the threshold at 0 K of dissociative ionisation, in eV", "methods_and_checks": ["A threshold is the least energy that an electron has to bring for the parts at rest, with no barrier or resonance calculated, and a negative one means that the step gives out energy. Single points in PySCF, in a triple-zeta basis with diffuse functions (quadruple zeta for CCSD(T)), on ωB97X-D3(BJ) structures, with a shared spin–orbit shift and, unless the value is vertical, zero-point energy. A member may never have been made. Each ion has the lowest form that any start reached. Other isomers weren't searched for, and may lie lower. The check that follows covers only the members that are marked as within it. On 16 measured thresholds of dissociative ionisation (of halomethanes, three hydrides and three carbonyls), ωB97M-V is off by a mean of 0.25 eV (2.1%), which passes the limit of 3% that was set beforehand, as do its trends."], "members": [{"member": "e⁻ + ZnH(NEt2) → Zn(NEt2)⁺ + H + 2 e⁻ (X = H)", "note": "In ωB97M-V the form found of Zn(NEt2)⁺ lies 1.62 eV above Zn and NEt2⁺ (rearranged), so it's at best metastable, and a loose complex of those would be lower.", "ωB97M-V": 10.65, "PBE0-D3(BJ)": 10.34, "r²SCAN-D4": 10.42, "B2GP-PLYP-D3(BJ)": 10.53, "CCSD(T)": 10.77}, {"member": "e⁻ + ZnMe(NEt2) → Zn(NEt2)⁺ + CH3 + 2 e⁻ (X = Me)", "note": "In ωB97M-V the form found of Zn(NEt2)⁺ lies 1.62 eV above Zn and NEt2⁺ (rearranged), so it's at best metastable, and a loose complex of those would be lower.", "ωB97M-V": 10.41, "PBE0-D3(BJ)": 10.14, "r²SCAN-D4": 10.03, "B2GP-PLYP-D3(BJ)": 10.3}, {"member": "e⁻ + ZnEt(NEt2) → Zn(NEt2)⁺ + C2H5 + 2 e⁻ (X = Et)", "note": "In ωB97M-V the form found of Zn(NEt2)⁺ lies 1.62 eV above Zn and NEt2⁺ (rearranged), so it's at best metastable, and a loose complex of those would be lower.", "ωB97M-V": 10.13, "PBE0-D3(BJ)": 9.86, "r²SCAN-D4": 9.75, "B2GP-PLYP-D3(BJ)": 10.06}, {"member": "e⁻ + ZnCl(NEt2) → Zn(NEt2)⁺ + Cl + 2 e⁻ (X = Cl)", "note": "In ωB97M-V the form found of Zn(NEt2)⁺ lies 1.62 eV above Zn and NEt2⁺ (rearranged), so it's at best metastable, and a loose complex of those would be lower.", "ωB97M-V": 11.79, "PBE0-D3(BJ)": 11.57, "r²SCAN-D4": 11.6, "B2GP-PLYP-D3(BJ)": 11.7}, {"member": "e⁻ + Zn(NEt2)2 → Zn(NEt2)⁺ + NEt2 + 2 e⁻ (X = NEt2, diethylamido)", "note": "In ωB97M-V the form found of Zn(NEt2)⁺ lies 1.62 eV above Zn and NEt2⁺ (rearranged), so it's at best metastable, and a loose complex of those would be lower.", "ωB97M-V": 10.25, "PBE0-D3(BJ)": 9.95, "r²SCAN-D4": 9.91, "B2GP-PLYP-D3(BJ)": 10.26}], "agreement": {"margin": 0.05, "all methods": {"on_each_member's_sign": {"agree": 5, "disagree": 0}, "on_each_pair's_order": {"agree": 9, "disagree": 0, "too_close_to_tell": 1}}, "PBE0-D3(BJ) against ωB97M-V": {"on_each_member's_sign": {"agree": 5, "disagree": 0}, "on_each_pair's_order": {"agree": 10, "disagree": 0}, "mean_difference": -0.274, "mean_absolute_difference_as_percent_of_the_mean_size": 2.6, "mean_absolute_difference_in_changes_between_members_as_percent_of_their_mean_size": 5.6}, "r²SCAN-D4 against ωB97M-V": {"on_each_member's_sign": {"agree": 5, "disagree": 0}, "on_each_pair's_order": {"agree": 10, "disagree": 0}, "mean_difference": -0.304, "mean_absolute_difference_as_percent_of_the_mean_size": 2.9, "mean_absolute_difference_in_changes_between_members_as_percent_of_their_mean_size": 14.2}, "B2GP-PLYP-D3(BJ) against ωB97M-V": {"on_each_member's_sign": {"agree": 5, "disagree": 0}, "on_each_pair's_order": {"agree": 9, "disagree": 0, "too_close_to_tell": 1}, "mean_difference": -0.076, "mean_absolute_difference_as_percent_of_the_mean_size": 0.8, "mean_absolute_difference_in_changes_between_members_as_percent_of_their_mean_size": 8.1}}}, {"quantity": "the threshold at 0 K of dissociative attachment, with the electron on what remains, in eV", "methods_and_checks": ["A threshold is the least energy that an electron has to bring for the parts at rest, with no barrier or resonance calculated, and a negative one means that the step gives out energy. Single points in PySCF, in a triple-zeta basis with diffuse functions (quadruple zeta for CCSD(T)), on ωB97X-D3(BJ) structures, with a shared spin–orbit shift and, unless the value is vertical, zero-point energy. A member may never have been made. Each ion has the lowest form that any start reached. Other isomers weren't searched for, and may lie lower. Thresholds of attachment aren't checked against measurements."], "members": [{"member": "e⁻ + ZnH(NEt2) → Zn(NEt2)⁻ + H (X = H)", "ωB97M-V": 2.21, "PBE0-D3(BJ)": 2.12, "r²SCAN-D4": 2.18, "B2GP-PLYP-D3(BJ)": 2.15, "CCSD(T)": 2.19}, {"member": "e⁻ + ZnMe(NEt2) → Zn(NEt2)⁻ + CH3 (X = Me)", "ωB97M-V": 1.97, "PBE0-D3(BJ)": 1.92, "r²SCAN-D4": 1.8, "B2GP-PLYP-D3(BJ)": 1.93}, {"member": "e⁻ + ZnEt(NEt2) → Zn(NEt2)⁻ + C2H5 (X = Et)", "ωB97M-V": 1.69, "PBE0-D3(BJ)": 1.64, "r²SCAN-D4": 1.52, "B2GP-PLYP-D3(BJ)": 1.69}, {"member": "e⁻ + ZnCl(NEt2) → Zn(NEt2)⁻ + Cl (X = Cl)", "ωB97M-V": 3.35, "PBE0-D3(BJ)": 3.35, "r²SCAN-D4": 3.36, "B2GP-PLYP-D3(BJ)": 3.33}, {"member": "e⁻ + Zn(NEt2)2 → Zn(NEt2)⁻ + NEt2 (X = NEt2, diethylamido)", "ωB97M-V": 1.81, "PBE0-D3(BJ)": 1.73, "r²SCAN-D4": 1.67, "B2GP-PLYP-D3(BJ)": 1.89}], "agreement": {"margin": 0.05, "all methods": {"on_each_member's_sign": {"agree": 5, "disagree": 0}, "on_each_pair's_order": {"agree": 9, "disagree": 0, "too_close_to_tell": 1}}, "PBE0-D3(BJ) against ωB97M-V": {"on_each_member's_sign": {"agree": 5, "disagree": 0}, "on_each_pair's_order": {"agree": 10, "disagree": 0}, "mean_difference": -0.054, "mean_absolute_difference_as_percent_of_the_mean_size": 2.4, "mean_absolute_difference_in_changes_between_members_as_percent_of_their_mean_size": 5.6}, "r²SCAN-D4 against ωB97M-V": {"on_each_member's_sign": {"agree": 5, "disagree": 0}, "on_each_pair's_order": {"agree": 10, "disagree": 0}, "mean_difference": -0.1, "mean_absolute_difference_as_percent_of_the_mean_size": 4.7, "mean_absolute_difference_in_changes_between_members_as_percent_of_their_mean_size": 13.4}, "B2GP-PLYP-D3(BJ) against ωB97M-V": {"on_each_member's_sign": {"agree": 5, "disagree": 0}, "on_each_pair's_order": {"agree": 9, "disagree": 0, "too_close_to_tell": 1}, "mean_difference": -0.008, "mean_absolute_difference_as_percent_of_the_mean_size": 1.8, "mean_absolute_difference_in_changes_between_members_as_percent_of_their_mean_size": 8.6}}}]}